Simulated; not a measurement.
{"formula": "BaNb2N4", "space_group": "Cc", "property": "elastic stiffness", "method": {"name": "r²SCAN, from the stresses under strains of about 1% with the atoms relaxed, at 0 K", "program": "dft", "known_error": "In our tests of r²SCAN on semiconductors and insulators without moments, the bulk modulus was typically 6% from the measured one (167 crystals), and the shear modulus 4%, mostly too high (57)."}, "notes": ["The constants are the independent ones, in Voigt's notation, with x along a and y in the plane of a and b.", "The first three moduli are a polycrystal's, as Hill's means of Reuss's and Voigt's bounds, and they give the sound speeds and the Debye temperature. The hydrostatic bulk modulus is a single crystal's, in the limit of zero pressure. The minimum conductivity is Cahill's estimate of what vibrations alone would carry in the same solid fully disordered, at high temperature, and isn't the crystal's.", "An elastically stable crystal can still have unstable vibrations.", "The remaining notes are on the crystal's structure and ground state.", "The gap in r²SCAN is typically 20 to 30% too narrow, by our tests."], "caution": "Some of these results are doubtful; see the notes after them.", "values": {"bulk_modulus_GPa": 35.5, "shear_modulus_GPa": 17.1, "young_modulus_GPa": 44.3, "poisson_ratio": 0.29, "elastically_stable": true, "elastic_constants_GPa": {"C11": 80.0, "C12": 35.6, "C13": 54.0, "C22": 41.1, "C23": 17.9, "C33": 57.1, "C44": 30.5, "C55": 31.0, "C66": 22.4, "C15": 3.2, "C25": -3.4, "C35": -0.3, "C46": -1.6}, "density_g_per_cm3": 4.65, "hydrostatic_bulk_modulus_GPa": 27.4, "bulk_modulus_bounds_GPa": [27.4, 43.7], "shear_modulus_bounds_GPa": [12.8, 21.5], "universal_anisotropy_index": 4.0, "bulk_over_shear_modulus": 2.08, "young_moduli_along_x_y_z_GPa": [18.2, 22.4, 18.7], "linear_compressibilities_along_x_y_z_per_TPa": [-17.5, 29.0, 25.0], "longitudinal_sound_speed_km_per_s": 3.54, "transverse_sound_speed_km_per_s": 1.92, "mean_sound_speed_km_per_s": 2.14, "debye_temperature_K": 238, "minimum_lattice_thermal_conductivity_W_per_m_K": 0.57}, "structure": {"cell": {"a": 8.488, "b": 13.974, "c": 6.138, "beta": 131.95}, "sites": [["Ba", "4a", 0, 0.1119, 0], ["Nb", "4a", 0.0862, 0.434, 0.7218], ["Nb", "4a", 0.2708, 0.2239, 0.7625], ["N", "4a", 0.0292, 0.2394, 0.3504], ["N", "4a", 0.197, 0.4816, 0.5495], ["N", "4a", 0.2236, 0.3169, 0.9425], ["N", "4a", 0.2859, 0.0954, 0.912]], "relaxed_in": "r²SCAN", "starting_structure": "a calculated one from the Alexandria database"}, "ground_state": {"method": "r²SCAN", "program": "dft", "energy_above_hull_meV_per_atom": 39, "magnetic_order": "none"}, "notes_on_the_results": {"notes": ["The crystal is so anisotropic that its polycrystal's moduli are only a rough guide.", "The remaining notes are on the crystal's structure and ground state.", "The crystal lies 39 meV per atom above another structure of this formula, one from the Materials Project in space group Pa-3."]}, "run_times": {"this_property": ["r²SCAN relaxation in a fixed cell for the elastic constants, 9 runs (14 atoms, 75 k-points): from 9 s (3 steps) to 32 s (6 steps) on 16 vCPUs (AMD EPYC), summing to 3.0 min."]}}